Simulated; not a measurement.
{"formula": "Cu2CdSnTe3S", "space_group": "Cm", "property": "point defect", "of": {"defect": "Mg on Cu's site"}, "method": {"name": "r²SCAN+rVV10 supercell at one k-point, searched from several starting structures in PBEsol, corrected for its size, and set against HSE06's band edges", "program": "VASP 6.6.1, with our DFT code for the band edges and the permittivity, and pydefect 0.10.1 for the correction"}, "notes": ["Charges from +1 to −1 were calculated, in a supercell of 48 atoms whose images lie 11.3 Å apart. There, at one mean-value k-point, away from Γ, VASP relaxed eleven defect structures with PBEsol, and then, with r²SCAN+rVV10, the best at each charge that the defect held. A relaxation stops, often at its first step in the second functional, once it is predicted to gain under 4 meV more in the first or 8 meV in the second, and that gain is counted. One that runs out of steps may have up to 50 meV left. The size correction (after Kumagai and Oba) uses a static permittivity of 12.5 to 14.3 by axis, from our DFT code's perturbation theory with r²SCAN. That functional gives this crystal a direct gap of only 0.22 eV, so the permittivity is a rough one, from a coarse k-mesh that avoids the points of high symmetry.", "Only the nearest neighbours are listed, so longer bonds may be left out.", "The remaining notes are on the crystal's structure and ground state.", "The ground state's two gaps alone don't show whether spin–orbit coupling has inverted the bands.", "r²SCAN+rVV10 puts Cu's and Ag's filled d levels too high, so such a compound's gap is typically 0.6 to 1.1 eV too narrow, and can close."], "caution": "Some of these results are doubtful; see the notes after them.", "structure": {"cell": {"a": 8.544, "b": 8.569, "c": 7.3, "beta": 125.2}, "sites": [["Cu", "4b", 0, 0.2241, 0], ["Cd", "2a", 0.4687, 0, 0.4588], ["Sn", "2a", 0.0053, 0, 0.4693], ["Te", "2a", 0.6062, 0, 0.1873], ["Te", "4b", 0.1336, 0.25, 0.763], ["S", "2a", 0.101, 0, 0.2046]], "relaxed_in": "r²SCAN+rVV10", "starting_structure": "a calculated one from the Open Quantum Materials Database"}, "values": {"host_band_gap_eV": 0.73, "stable_charges": [1, 0], "transition_levels": [{"charges": "+1/0", "above_valence_band_eV": 0.71, "below_conduction_band_eV": 0.02, "kind": "shallow donor"}], "formation_energy_with_fermi_level_at_valence_band_top_eV": {"+1": 0.68, "0": 1.39}, "formation_energy_with_fermi_level_in_mid_gap_eV": 1.05, "growth_for_these_energies": {"favours_the_defect": "most", "chemical_potentials_from_elements_at_0_K_eV": {"Mg": -2.61, "Cu": 0.0}, "in_equilibrium_with": ["the phases into which the crystal would decompose, in its place", "solid SnTe from the Materials Project", "solid Cu₃SnS₄ from Alexandria", "solid Cu₅Sn₂Te₇ from the Materials Project", "solid MgS from the Materials Project"]}}, "ground_state": {"method": "r²SCAN+rVV10", "program": "our DFT code", "energy_above_hull_meV_per_atom": 32, "magnetic_order": "none"}, "notes_on_the_results": {"notes": ["Aligned by the mean electrostatic potential, HSE06's valence-band top lies 0.44 eV below r²SCAN+rVV10's, and its conduction-band bottom 0.11 eV above r²SCAN+rVV10's, whose gap is 0.18 eV with the supercell's settings. These values leave out spin–orbit coupling, which narrows the ground state's gap by 0.08 eV. Unless it is said below, a deep level stays put while those edges move, so its depth changes by that edge's shift.", "The level (+1/0) is shallow: no deeper state of its electron was found by a search that began in PBEsol, and a hydrogen-like model with a calculated band mass of 0.23 free-electron masses binds it by roughly 0.017 eV.", "At a charge of +1, it has 1 S at 2.44 Å and 3 Te at 2.74 to 2.79 Å, where Cu had 1 S at 2.28 Å and 3 Te at 2.57 to 2.62 Å.", "These energies put the crystal 32 meV per atom above its competing phases of other formulas, so it is taken as level with them, which narrows the chemical potentials' range or fixes them.", "At a charge of −1 the extra electrons spread widely from each of the search's usual starting structures that settled in PBEsol, whose conduction band lies too low. So four distorted starting structures were relaxed again at a k-point where that band lies 0.25 eV higher. The lowest structure that kept those electrons localised was relaxed in r²SCAN+rVV10 at the usual k-point, but gave no such state there. A DX centre isn't ruled out.", "With the Fermi level at the valence-band top, the formation energy is 3.13 eV at a charge of −1. By these runs that charge is never stable, and in a larger cell the defect may not keep it."], "on_the_method": {"known_error": "Twenty donors' levels were 0.15 eV from measured ones on average, but the seven deeper than 0.1 eV were 0.4 off and the worst 1.4; formation energies were 0.5 eV off for Schottky and Frenkel pairs, nearly all in halides, and a like calculation of neutral oxygen vacancies was 0.8 eV off."}}, "run_times": {"this_property": ["Our DFT code, r²SCAN single point, 2 runs (8 atoms): 8 s (45 k-points) and 16 s (180 k-points) on 4 vCPUs (AMD EPYC).", "Our DFT code, r²SCAN single point with band energies (8 atoms, 5×5×5 k-mesh, bands at 172 k-points): 20 s on 16 vCPUs (AMD EPYC).", "Our DFT code, r²SCAN single point with band energies, 2 runs (8 atoms, 5×5×5 k-mesh): 13 s (bands at 10 k-points) and 15 s (bands at 15 k-points) on 4 vCPUs (AMD EPYC).", "Our DFT code, HSE06 single point with band energies, 2 runs (8 atoms, 75 k-points): 96 s (bands at 5 k-points) and 2.2 min (bands at 3 k-points) on 16 vCPUs.", "Our DFT code, HSE06 single point (8 atoms, 75 k-points): 1.9 min on 16 vCPUs (Intel Xeon).", "Our DFT code, r²SCAN single point with band energies (8 atoms, 100 k-points, bands at 4 k-points): 23 s on 4 vCPUs (Intel Xeon 6975P-C).", "Our DFT code, r²SCAN DFPT permittivity and Born charges with their ground state (8 atoms, 45 k-points): 7.6 min on 4 vCPUs (AMD EPYC 9R45).", "Our DFT code, r²SCAN DFPT Γ-point phonons with their ground state (8 atoms, 45 k-points): 41 min on 4 vCPUs (Intel Xeon 6975P-C).", "pydefect, finite-size charge corrections, 11 runs: 2 to 3 s each on 4 vCPUs (AMD EPYC), summing to 29 s.", "Its runs, timed or not, include those on the perfect crystal, and any on an element, but not those behind its hull of competing phases."]}}